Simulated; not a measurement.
{"formula": "Sr3Au3In8", "space_group": "C2/m", "property": "electric field gradients and quadrupole couplings", "method": {"name": "r²SCAN", "program": "dft", "known_error": "These runs use's own PAW data, which differ from the ground state's."}, "notes": ["The gradients are for atoms at rest. Vzz is the tensor's principal value of largest size. A coupling is the size of eQVzz/h, for the isotope's tabulated quadrupole moment Q (Stone, IAEA, INDC(NDS)-0833, 2021). A site's number counts its element's sites in the structure's order.", "Spin–orbit coupling is left out, which can move the gradients at and beside Au and In. In our tests it moved some heavy elements' by next to nothing, and Bi's in Bi₂Se₃ by over half."], "caution": "Some of these results are doubtful; see the notes after them.", "structure": {"cell": {"a": 17.599, "b": 4.824, "c": 10.404, "beta": 125.99}, "sites": [["Sr", "2a", 0, 0, 0], ["Sr", "4i", 0.29, 0, 0.2842], ["Au", "2c", 0, 0, 0.5], ["Au", "4i", 0.3493, 0, 0.9917], ["In", "4i", 0.1415, 0, 0.4324], ["In", "4i", 0.1509, 0, 0.8722], ["In", "4i", 0.3446, 0, 0.7199], ["In", "4i", 0.497, 0, 0.3224]], "relaxed_in": "r²SCAN", "starting_structure": "a calculated one from the Alexandria database"}, "values": {"sites": {"Sr1": {"Vzz_1e21_V_per_m2": -2.64, "asymmetry": 0.91, "isotope": "87Sr", "quadrupole_coupling_size_MHz": 19.5, "highest_NQR_line_MHz": 3.02}, "Sr2": {"Vzz_1e21_V_per_m2": -2.05, "asymmetry": 0.81, "isotope": "87Sr", "quadrupole_coupling_size_MHz": 15.1, "highest_NQR_line_MHz": 2.38}, "Au1": {"Vzz_1e21_V_per_m2": -3.54, "asymmetry": 0.09, "Vzz_axis": "at 30° to its shortest bond (to In)", "isotope": "197Au", "quadrupole_coupling_size_MHz": 46.8, "highest_NQR_line_MHz": 23.4}, "Au2": {"Vzz_1e21_V_per_m2": 9.39, "asymmetry": 0.01, "Vzz_axis": "towards a neighbouring In", "isotope": "197Au", "quadrupole_coupling_size_MHz": 124, "highest_NQR_line_MHz": 62.1}, "In1": {"Vzz_1e21_V_per_m2": -8.1, "asymmetry": 0.41, "isotope": "115In", "quadrupole_coupling_size_MHz": 151, "highest_NQR_line_MHz": 24.9}, "In2": {"Vzz_1e21_V_per_m2": 11.2, "asymmetry": 0.29, "isotope": "115In", "quadrupole_coupling_size_MHz": 208, "highest_NQR_line_MHz": 34.5}, "In3": {"Vzz_1e21_V_per_m2": 4.08, "asymmetry": 0.17, "isotope": "115In", "quadrupole_coupling_size_MHz": 76.1, "highest_NQR_line_MHz": 12.7}, "In4": {"Vzz_1e21_V_per_m2": -5.42, "asymmetry": 0.23, "isotope": "115In", "quadrupole_coupling_size_MHz": 101, "highest_NQR_line_MHz": 16.8}}}, "ground_state": {"method": "r²SCAN", "program": "dft", "energy_above_hull_meV_per_atom": 52, "magnetic_order": "none"}, "notes_on_the_results": {"notes": ["At Au1, a coarser mesh of k-points changes the gradient by 5%.", "By Löwdin's projections in the DFT code, Au1's d orbitals hold 9.63 electrons, and dxy + dx²−y² − (dxz + dyz)/2 − dz² is −0.01, with z along the axis of Vzz; Au2's d orbitals hold 9.62 electrons, and dxy + dx²−y² − (dxz + dyz)/2 − dz² is −0.03, with z along the axis of Vzz. These counts move charge from anions to cations, so they compare only between sites with like neighbours, and to about 0.03 electron. A positive imbalance makes Vzz more positive, but uneven p orbitals, which aren't counted, often outweigh it.", "The gradient at Au1 and Au2 is less sure than the known error says. Those of linear gold(I) were 11 to 38% too small, and those of square-planar gold(III) up to 1.9 mm/s off, most of all where the measured one is near zero.", "At Sr1, Sr2, In1, In2, In3 and In4, a coarser mesh of k-points may change the gradient by up to a quarter, or by 0.04 × 10²¹ V/m² where it is small.", "Where the asymmetry is near 1, Vzz's sign and axis say little."]}, "run_times": {"this_property": ["r²SCAN single point with electric field gradients (14 atoms, 648 k-points): 98 s on 16 vCPUs (Intel Xeon).", "r²SCAN single point with electric field gradients on a coarser k-mesh as a check (14 atoms, 240 k-points): 3.6 min on 4 vCPUs (Intel Xeon).", "r²SCAN single point (14 atoms, 240 k-points): 18 s on 16 vCPUs (AMD EPYC).", "Together these used 45 vCPU-minutes."]}}